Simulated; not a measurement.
{"property": "capture of carriers at a defect's level", "host": "crystalline InGaZnO₄, with Ga and Zn ordered in rows", "formula": "InGaZnO4", "space_group": "P2/m", "defect": "Ga on a site of Zn next to N on a site of O", "symbol": "Ga_Zn–N_O", "level": "(+1/0)", "lies_on": "site 3 of O's 4 kinds (2 Ga and 2 Zn at a mean 2.03 Å in the crystal)", "method": "Every value is calculated by DFT, and not measured, in our plane-wave PAW DFT code. Each is under its method's name: the screened hybrid HSE06; DD-r²SCAN, which is r²SCAN with a share of 1/ε∞ = 0.247 of unscreened exact exchange; the middle-range hybrid HISS; or plain r²SCAN, whose gap is too narrow. The cell has 168 sites, on r²SCAN's lattice, with one mean-value k-point and smooth cutoffs centred on 510 eV (HSE06 and HISS) and 540 eV (DD-r²SCAN and r²SCAN). Each charge's start came from a search of many sites, shapes and spins in r²SCAN and HSE06, on an earlier build. HSE06 relaxed those starts. To find two states that a downhill path joins, one charge's structure is then given the other charge and relaxed. Each method relaxed both states at those spins, and followed each along the line through the minima, with closed shells kept unpolarised. Lower electronic states were searched for at both minima's structures, and not at the other points. The points take a looser SCF tolerance than the default, which moved a test's energy by under 0.2 meV. Where the carrier leaves its orbital on the defect, the difference of the two curves is extended as a straight line. Levels have Kumagai and Oba's correction (Phys. Rev. B 89, 195205), and count from that method's own band edges. The ions beyond the cell are added, as a second vibration that a point charge displaces, to the relaxation energies, Huang–Rhys factors, light, barriers and cross-sections. Cross-sections follow Alkauskas, Yan and Van de Walle (Phys. Rev. B 90, 075202), on each method's anharmonic curves. All take HSE06's electron–phonon coupling with the bands within 26 meV of the edge, uncorrected for the cell's charge, and a point charge's Sommerfeld factor at HSE06's harmonic mean mass. That analysis is by our own code. There is no spin–orbit coupling, dispersion term, vibrational entropy or narrowing of the gap by vibrations.", "lab_check": {"result": "This kind missed most of the marks that were set before it was compared with measurements. Only its levels passed. The figures are HSE06's, mostly for Si, Ge and GaN, and no gate oxide or silicon nitride was checked.", "levels": "Passed in HSE06 and DD-r²SCAN, and missed in the other two. 55 of 57 were found, and missed by 0.13 eV on average (10% of the gap), and by up to 0.67. DD-r²SCAN's missed by 0.13, HISS's by 0.18 and r²SCAN's by 0.28. Differences within a host missed by 0.14 eV, which is 90% of their mean size, though those over 0.2 eV had the right sign in 93% of pairs. The only three in oxides (Ga₂O₃ and ZnO) were all about 0.4 eV too shallow (34 to 71% of their depth). HSE06's gaps of GaN and AlN are 8% too narrow, and the other hybrids' 5 to 16% too wide. Oxides' gaps may be further off.", "relaxation_energies": "Missed. 20 were too large by 0.17 eV on average (53% of the measured mean), as an offset and not a factor, and the other hybrids' were larger still. In GaN about 0.07 eV of that comes from how the measured ones are defined. Changes within a host were good to 28%, and those over 0.1 eV had the right sign in 96% of pairs. Ten phonon energies were 37% too low, largely as they leave out the ions beyond the cell.", "light": "Missed. All 16 energies were too low, by 0.45 eV on average (17%; DD-r²SCAN's missed by 12% and HISS's by 11%) and by up to 1.3 in ZnO, though changes over 0.2 eV within a host all had the right sign. Ten widths in GaN were within 11% on average, but their order was unreliable.", "cross_sections": "Missed badly. 30 of 44 got a value. The 16 that release under three times their relaxation energy were off by a median factor of 10, and by up to 10⁵. The other 14 were off by a median factor of about 6,000, and by up to 10¹⁰ or more, nearly all too low, as were all 7 at attractive centres.", "barriers": "Missed. The cross-sections' own had a value for only 11, which missed by 0.02 eV on average, or as much as their size. Of the 16 classical barriers on the curves, 8 were under 0.1 eV, and the rest were 0.12 to 2.3 eV. So a high barrier or a small cross-section here doesn't show that the real capture is slow."}, "known_error": "A random sample, of 69 levels of 25 defects, was repeated in HSE06 in a cell about twice as large, at one k-point. In gaps over 2 eV the levels moved by 0.3% of the gap on average, the relaxation energies by 1.5% of their mean and the barriers by 5% of theirs. In narrower gaps those were 1.3%, 7% and 27%, the last mostly in a few cases. Cross-sections typically moved under twofold, but at worst by over 10⁵ (in Ge). By the later, fuller set of those repeats, about one in nine distances between the minima, and one in seven Huang–Rhys factors, moved by 10% or more. Searching 26 crossings in all coordinates changed their barriers by about 20% of their mean, and lowered 5 by over 0.1 eV. In a small cell, VASP's HSE06 repeated 172 sums of the two relaxation energies to 0.3% of their mean in the wider gaps, and to 0.5% in the narrower. In one more it ended in another electronic state, and was 55% higher. A barrier that rests on an extended curve is rough. Searching 61 defects again, with three times the random moves, found a lower state at 7 of their 183 stable charges (4%).", "definitions": "Q is the mass-weighted distance along the straight line from the higher charge's minimum (x = 0) to the lower's (x = 1). A charge's relaxation energy is its energy at the other's structure above its own minimum. Its phonon energy is from the cell's curvature along Q about that minimum, and its Huang–Rhys factor counts the phonons in its relaxation. A barrier on the curves is the least classical energy at which the two states meet, with the carrier at its band's edge. Tunnelling or a crossing off the line can make a real activation energy far lower, and a repulsive centre's field adds to it. Marcus's is (released − λ)²/4λ, for the mean relaxation energy λ, where the two are within twofold. A capture is inverted if it releases more than the final charge's relaxation energy. Light's energies are vertical ones, between the level and that band's edge. They're given where they lie in the gap and both charges keep the carrier on the defect, and don't show that it glows. A width is at half height, for a Gaussian. It takes one vibration along the line for all those in the cell, and so is narrower than they would give wherever soft and stiff ones both take part. A cross-section is for direct capture by many phonons alone, into one final structure, and is the coefficient over √(3kT/m), with the density-of-states mass. It leaves out capture through excited or hydrogen-like states, other vibrations, Auger capture and light, so a real one can be far larger. The carrier is taken to be in its band, though many oxides trap holes by themselves. A host's atom between the sites, with an empty site beside it, has sometimes just swung aside by about 1 Å, with its bonds whole. A small v is a vacancy.", "notes_with_values_in_HSE06_unless_they_name_another_method": ["Some of these results are doubtful; see the notes after them."], "band_gap_eV": {"HSE06": 3.02, "DD-r²SCAN": 4.08, "HISS": 4.04, "r²SCAN": 1.79}, "level_above_valence_band_eV": {"HSE06": 1.48, "DD-r²SCAN": 2.18, "HISS": 2.11, "r²SCAN": 0.65}, "distance_between_the_minima_u½Å": {"HSE06": 3.25, "DD-r²SCAN": 3.36, "HISS": 3.44, "r²SCAN": 2.95}, "longest_move_of_an_atom_Å": {"HSE06": 0.22, "DD-r²SCAN": 0.23, "HISS": 0.24, "r²SCAN": 0.18}, "part_of_each_relaxation_energy_from_ions_beyond_the_cell_eV": 0.26, "states": [{"charge": 1, "net_spin_μB": 1, "structure_in_HSE06": "One Ga lies on a 5-fold site of Zn, with 4 O at 1.86 to 2.30 Å and 1 N at 1.93 Å. One N lies on a 4-fold site of O, with 3 Ga at 1.93 to 1.96 Å. Those two atoms are 1.93 Å apart.", "relaxation_energy_eV": {"HSE06": 1.04, "DD-r²SCAN": 1.18, "HISS": 1.27, "r²SCAN": 0.77}, "phonon_energy_meV": {"HSE06": 26, "DD-r²SCAN": 27, "HISS": 28, "r²SCAN": 25}, "Huang_Rhys_factor": {"HSE06": 33.0, "DD-r²SCAN": 38.0, "HISS": 40.0, "r²SCAN": 24.0}}, {"charge": 0, "net_spin_μB": 0, "structure_in_HSE06": "One Ga lies on a 5-fold site of Zn, with 1 N at 1.87 Å and 4 O at 1.88 to 2.42 Å. One N lies on a 4-fold site of O, with 3 Ga at 1.87 to 1.91 Å and 1 Zn at 2.14 Å. Those two atoms are 1.87 Å apart.", "relaxation_energy_eV": {"HSE06": 1.18, "DD-r²SCAN": 1.26, "HISS": 1.31, "r²SCAN": 1.03}, "phonon_energy_meV": {"HSE06": 30, "DD-r²SCAN": 30, "HISS": 30, "r²SCAN": 30}, "Huang_Rhys_factor": {"HSE06": 35.0, "DD-r²SCAN": 37.0, "HISS": 39.0, "r²SCAN": 30.0}}], "electron_capture": {"reaction": "Ga_Zn–N_O(+1) + e⁻ → Ga_Zn–N_O(0)", "centre": "attractive", "energy_released_eV": {"HSE06": 1.54, "DD-r²SCAN": 1.9, "HISS": 1.93, "r²SCAN": 1.14}, "barrier_on_the_curves_eV": {"HSE06": 0.03, "DD-r²SCAN": 0.09, "HISS": 0.09, "r²SCAN": 0.0}, "Marcus's_barrier_eV": {"HSE06": 0.04, "DD-r²SCAN": 0.09, "HISS": 0.08, "r²SCAN": 0.02}, "emitted_light_eV": {"HSE06": 0.36, "DD-r²SCAN": 0.64, "HISS": 0.62, "r²SCAN": 0.12}, "its_width_at_0_K_eV": {"DD-r²SCAN": 0.49, "HISS": 0.49}, "absorbed_light_that_frees_the_carrier_eV": {"HSE06": 2.58, "DD-r²SCAN": 3.09, "HISS": 3.21}, "doubts_on_the_cross_section": "With the coupling at Ga_Zn–N_O(+1) instead, HSE06 gives 1.3e-17 cm². An attractive centre often captures much faster through its hydrogen-like states.", "direct_multiphonon_cross_section_at_300_K_cm²": {"HSE06": 5.5e-15, "DD-r²SCAN": 1e-15, "HISS": 1.3e-15, "r²SCAN": 9.4e-15}, "its_range_among_the_hybrids_in_decades": 0.7, "in_HSE06": {"coupling_eV_per_u½Å": 0.011, "coupling_taken_at": "Ga_Zn–N_O(0)", "Sommerfeld_factor_at_300_K": 6.9, "coefficient_at_300_K_cm³_per_s": 1.3e-07, "cross_section_cm²": {"150 K": 8.4e-15, "450 K": 4.2e-15}, "its_activation_energy_near_300_K_eV": -0.02}}, "hole_capture": {"reaction": "Ga_Zn–N_O(0) + h⁺ → Ga_Zn–N_O(+1)", "centre": "neutral", "energy_released_eV": {"HSE06": 1.48, "DD-r²SCAN": 2.18, "HISS": 2.11, "r²SCAN": 0.65}, "barrier_on_the_curves_eV": {"HSE06": 0.07, "r²SCAN": 0.01}, "Marcus's_barrier_eV": {"HSE06": 0.03, "DD-r²SCAN": 0.19, "HISS": 0.13, "r²SCAN": 0.02}, "emitted_light_eV": {"HSE06": 0.44, "DD-r²SCAN": 1.0, "HISS": 0.84}, "its_width_at_0_K_eV": {"DD-r²SCAN": 0.46, "HISS": 0.47}, "absorbed_light_that_frees_the_carrier_eV": {"HSE06": 2.66, "DD-r²SCAN": 3.44, "HISS": 3.42, "r²SCAN": 1.67}, "direct_multiphonon_cross_section_at_300_K_cm²": {"HSE06": 7.1e-16, "DD-r²SCAN": 1.7e-18, "HISS": 2.5e-17, "r²SCAN": 3.4e-15}, "its_range_among_the_hybrids_in_decades": 2.6, "in_HSE06": {"coupling_eV_per_u½Å": 0.0099, "coupling_taken_at": "Ga_Zn–N_O(+1)", "Sommerfeld_factor_at_300_K": 1.0, "coefficient_at_300_K_cm³_per_s": 5.8e-09, "cross_section_cm²": {"150 K": 6.6e-16, "450 K": 8.2e-16}, "its_activation_energy_near_300_K_eV": 0.01}}, "agreement_between_methods": {"the_level_lies": {"in the gap's lower half": "HSE06 and r²SCAN", "in the gap's upper half": "DD-r²SCAN and HISS"}, "the_lower_barrier_on_the_curves_is": {"neither, within 0.05 eV or both too high": "HSE06 and r²SCAN", "the electron's": "DD-r²SCAN and HISS"}, "the_electron's_capture_is": {"inverted": "HSE06, DD-r²SCAN, HISS and r²SCAN"}, "the_hole's_capture_is": {"inverted": "HSE06, DD-r²SCAN and HISS", "not inverted": "r²SCAN"}, "range_of_λ_among_the_hybrids_as_percent_of_its_mean": 15}, "atoms_in_HSE06": {"orbital_that_takes_the_carrier": "By Löwdin's projections at x = 0.5 and one k-point, which can make like atoms differ, it has 68% on N1 (mostly p), and 1% on the half of the atoms that is furthest from the defect.", "bonds_and_near_distances_that_change_most_Å_from_+1_to_0": ["Zn1–N1 2.556 → 2.139", "Zn1–O7 1.931 → 2.056", "O4–Ga1 2.302 → 2.420", "Ga3–O6 2.170 → 2.281", "Ga2–O5 2.174 → 2.283", "Ga1–N1 1.927 → 1.872"], "columns": "atom | place at x = 0, in Å from the defect's middle | move to x = 1, in Å | moments at x = 0 and 1, in μB | Bader charges likewise", "nearest_atoms": ["Ga1 | 0.83 0.48 -0.10 | -0.06 -0.04 -0.01 | 0.02 0.00 | 1.94 1.91", "N1 | -0.83 -0.48 0.10 | 0.01 0.01 0.20 | 0.75 0.00 | -1.21 -1.66", "O1 | 0.87 2.31 0.20 | 0.00 -0.02 0.01 | 0.00 0.00 | -1.35 -1.35", "O2 | 2.44 -0.40 0.20 | -0.01 0.01 -0.01 | 0.00 0.00 | -1.35 -1.35", "O3 | 0.77 0.45 -2.01 | 0.01 0.01 -0.02 | 0.03 0.00 | -1.32 -1.33", "Ga2 | -0.86 -2.44 -0.03 | 0.00 0.09 0.01 | 0.02 0.00 | 1.94 1.91", "Ga3 | -2.54 0.47 -0.03 | 0.07 -0.04 0.01 | 0.02 0.00 | 1.94 1.91", "O4 | 0.87 0.50 2.20 | 0.08 0.04 0.10 | 0.02 0.00 | -1.33 -1.35", "Zn1 | -0.84 -0.48 2.65 | 0.00 0.00 -0.22 | 0.03 0.00 | 1.34 1.33", "O5 | -0.89 -2.37 2.14 | 0.00 -0.10 0.12 | 0.03 0.00 | -1.33 -1.35", "O6 | -2.51 0.41 2.14 | -0.09 0.04 0.12 | 0.03 0.00 | -1.33 -1.35", "O7 | -0.80 -0.46 4.58 | 0.01 0.00 -0.09 | 0.00 0.00 | -1.31 -1.30"]}, "curves_in_HSE06": {"columns": "x | Q in u½Å | the cell's energy in eV above its own minimum, of Ga_Zn–N_O(+1) | of Ga_Zn–N_O(0). Brackets mark a point that the curve leaves out, as one charge's electrons are changing their state there or before it, and a dash one that wasn't obtained.", "points": ["-1.65 | -5.35 | 2.610 | (5.441)", "-1.23 | -3.98 | 1.410 | 3.990", "-0.82 | -2.65 | 0.610 | 2.774", "-0.41 | -1.33 | 0.149 | 1.744", "0.00 | 0.00 | 0.000 | 0.921", "0.25 | 0.81 | 0.053 | 0.537", "0.50 | 1.62 | 0.206 | 0.249", "0.75 | 2.43 | 0.452 | 0.065", "1.00 | 3.25 | 0.779 | 0.000", "1.37 | 4.45 | 1.403 | 0.169", "1.69 | 5.47 | (2.104) | 0.643", "1.97 | 6.40 | (2.995) | 1.456", "2.23 | 7.25 | – | 2.672"]}, "host_crystal": {"primitive_cell_Å": ["6.6346 0.0248 0.0275", "-1.6479 2.8543 0.0000", "1.6985 0.9806 8.6074"], "supercell_matrix": [[-2, -3, 1], [0, 3, -1], [-1, -3, -1]], "nearest_image_Å": 13.2, "means_over_directions_in_r²SCAN": {"optical_permittivity": 4.05, "static_permittivity": 11.9, "mean_longitudinal_optical_phonon_meV": 70}, "masses_of_one_band_and_valley_in_HSE06": {"electron": {"density_of_states": 0.25, "harmonic_mean": 0.25}, "hole": {"density_of_states": 2.1, "harmonic_mean": 1.7}}}, "notes_on_the_results": {"notes_with_values_in_HSE06_unless_they_name_another_method": ["This Ga_Zn–N_O(0) lies 0.07 eV above the lowest that was found at that charge, and so is metastable. The level between the two charges' lowest states is at 1.40 eV from the valence band's edge."]}, "run_times": ["HSE06 relaxation and search for lower electronic states in our DFT code, 4 runs (168 atoms): 22 to 54 s each on one H100.", "HSE06 in our DFT code: both charges' relaxations, the points of both curves, and the searches for lower electronic states (168 atoms): 201 s on one H100.", "HSE06 relaxation of the perfect supercell, and band edges in the primitive cell, in our DFT code (168 atoms): 20 s on one H200.", "HSE06 electron–phonon couplings with the band edges in our DFT code (168 atoms): 152 s on one H100.", "DD-r²SCAN in our DFT code: both charges' relaxations, the points of both curves, and the searches for lower electronic states (168 atoms): 247 s on one H100.", "DD-r²SCAN relaxation of the perfect supercell, and band edges in the primitive cell, in our DFT code (168 atoms): 27 s on one H200.", "HISS in our DFT code: both charges' relaxations, the points of both curves, and the searches for lower electronic states (168 atoms): 321 s on one H100.", "HISS relaxation of the perfect supercell, and band edges in the primitive cell, in our DFT code (168 atoms): 41 s on one H200.", "r²SCAN in our DFT code: both charges' relaxations, the points of both curves, and the searches for lower electronic states (168 atoms): 1,031 s on 32 vCPUs (Intel Xeon 6975P-C).", "r²SCAN relaxation of the perfect supercell, and band edges in the primitive cell, in our DFT code (168 atoms): 18 s on 32 vCPUs (AMD EPYC)."]}